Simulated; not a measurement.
{"formula": "BaSrBiSbO6", "space_group": "P-1", "property": "Bader charges", "method": {"name": "r²SCAN, with Bader's analysis of the density", "program": "our DFT code", "known_error": "In our tests on over 100 crystals, our DFT code's and VASP's mean charges of an element differed by 0.01 e in the median, and by about 0.3 e at most, in perchlorates, where our DFT code's match a calculation with all the electrons."}, "notes": ["A Bader charge is not an oxidation state: in a salt it's usually smaller, and in an alloy it also counts how the atoms share the space.", "Our own script averages the atoms' charges, and gives any maximum of the density on a bond between two like atoms of a non-metal or metalloid to those atoms.", "The values leave out spin–orbit coupling.", "The remaining notes are on the crystal's structure and ground state.", "With spin–orbit coupling a gap in r²SCAN is usually too narrow, so it needn't be nearer the real one than the gap without."], "values": {"mean_charges_e": {"Ba": 1.58, "Sr": 1.64, "Bi": 1.97, "Sb": 3.0, "O": -1.37}, "mean_basin_volumes_Å3": {"Ba": 22.6, "Sr": 17.4, "Bi": 16.7, "Sb": 9.1, "O": 14.5}}, "structure": {"cell": {"a": 5.999, "b": 6.007, "c": 8.468, "alpha": 89.58, "beta": 89.41, "gamma": 89.85}, "sites": [["Ba", "2i", 0.0041, 0.5198, 0.2505], ["Sr", "2i", 0.4905, 0.0302, 0.2476], ["Bi", "1a", 0, 0, 0], ["Bi", "1h", 0.5, 0.5, 0.5], ["Sb", "1b", 0, 0, 0.5], ["Sb", "1e", 0.5, 0.5, 0], ["O", "2i", 0.0861, 0.9965, 0.7289], ["O", "2i", 0.2075, 0.2542, 0.462], ["O", "2i", 0.2378, 0.299, 0.0275], ["O", "2i", 0.2557, 0.7955, 0.4502], ["O", "2i", 0.3098, 0.7691, 0.0454], ["O", "2i", 0.439, 0.5389, 0.77]], "relaxed_in": "r²SCAN", "starting_structure": "a calculated one from the Alexandria database"}, "ground_state": {"method": "r²SCAN", "program": "our DFT code", "energy_above_hull_meV_per_atom": 19, "magnetic_order": "none"}, "notes_on_the_results": {"notes": ["The remaining notes are on the crystal's structure and ground state.", "Without spin–orbit coupling, a wide gap in r²SCAN of an oxide of Bi is typically within about 10% of the measured edge of absorption."]}, "run_times": {"this_property": ["Our DFT code, r²SCAN single point with Bader charges (20 atoms, 120 k-points): 15 s on 16 vCPUs (AMD EPYC)."]}}